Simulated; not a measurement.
{"property": "adsorption energy", "adsorbate": "SiMe3(NHSiMe3)", "adsorbate_name": "hexamethyldisilazane", "adsorbate_formula": "C6H19NSi2", "surface": "θ-TaN(0001), with a full layer of NH in the places of the next N", "series": ["Adsorption of trimethylsilyl compounds, Me3SiX, on θ-TaN(0001), with a full layer of NH in the places of the next N, changing the group X", "Adsorption of SiMe3(NHSiMe3) on NHx-ended nitrides, changing the nitride"], "definition": "The energy of the slab with one adsorbate, less those of the relaxed clean slab and the free adsorbate, so that a negative one means binding. It has no zero-point, thermal or spin–orbit term.", "method": "Plane-wave PAW DFT, with a dipole correction and Gaussian smearing of 0.2 eV, extrapolated to none. r²SCAN+rVV10 relaxed the slabs at a cutoff of 570 eV with a shifted 2×2 mesh, and their energies are single points with a shifted 3×3 mesh. rev-vdW-DF2 and vdW-DF2 each relaxed the lowest structure and its references again, with no search of its own (so a looser form may be lower in it) and with the slab scaled to its own lattice, at 510 eV (570 for vdW-DF2). The free adsorbate is in a box, at Γ with 0.01 eV of smearing, relaxed from a conformer that the learned potential OrbMol chose. The DFT code's cutoffs are the middle of a smooth edge, and its single points have its search for lower electronic states. The slab's runs have no spin.", "slab": "The slab was cut from the bulk crystal, with 7 atomic layers, and Ta outermost on both sides. The lowest 3 are held at the bulk's places. Its cell has 48 Ta, 48 N and 12 H, and one adsorbate on one side, which is 1.12 per nm².", "search": "The learned potential PET-MAD with D3 and another learned potential proposed poses from 240 starts and 48 further moves. DFT took a few steps in 10 trials, and went on to relax 4. The search was for the whole molecule, and didn't look for its reactions, whose products may lie much lower. Starts were put in contact, so a barrier may lie between the gas and a structure here.", "known_errors": "This sort of face wasn't checked against measurements. On others r²SCAN+rVV10 mostly bound small adsorbates too strongly, with mean errors of 23% for atoms, radicals and CO on bare metals, 31% for other molecules there and 41% on bare conducting compounds. Against the RPA on its own structures, on Cu, Ru, Mo and TiN, r²SCAN+rVV10 bound molecules more strongly by 0.42 eV on average (44%, in 38 cases), and atoms and radicals by 0.45 eV (12%, in 17). rev-vdW-DF2 did so by 21% and 13%. In 70 random cases, two searches that were at least as thorough as this one differed by over 0.05 eV in five (by up to 1.2 eV, or about 50%), and in a sixth only one of them found a minimum with the molecule whole. So a lower structure is missed in a few per cent or more. In 25 cases, 1.3 to 2 times the area moved the energy by 0.02 eV on average (1%), and 0.19 at most. On ten metallic faces two more held layers moved CO's and O's energies by 0.06 eV on average (2%), and by 0.13 at most.", "notes": ["θ-TaN has the structure of WC, and isn't the usual hexagonal phase, ε. Barrier films are mostly cubic or amorphous. The full, ordered layer is an idealised ending."], "adsorption_energy_eV": {"r²SCAN+rVV10": -0.78, "rev-vdW-DF2": -0.66, "vdW-DF2": -0.68}, "agreement": "The 3 functionals agree on the sign. They span 0.12 eV, or 15% of r²SCAN+rVV10's value.", "log10_of_the_desorption_rate_per_s": {"about": "Only an estimate, which takes the binding energy for the barrier. Its prefactor of 1e16 per second is assumed, and could be off by two or three powers of ten. Each 0.1 eV of error in the energy is about another, and r²SCAN+rVV10 mostly binds too strongly, so the true rate is probably higher, and may lie outside the range. A reaction may come first.", "150 °C": {"r²SCAN+rVV10": 7, "range_over_the_functionals": [7, 8]}, "300 °C": {"r²SCAN+rVV10": 9, "range_over_the_functionals": [9, 10]}}, "in_r²SCAN+rVV10": {"geometry": {"about": "A bond here is a distance within 0.4 Å of the sum of two covalent radii, or 0.3 Å with H.", "binding": "No atom of it is within bonding distance of the surface, and it has no ordinary hydrogen bond.", "pair_that_comes_nearest_to_a_bond_ang": {"adsorbate H to surface Ta": 3.43}, "height_of_its_lowest_C_over_the_outermost_N_ang": 3.29, "its_most_changed_bonds_free_and_adsorbed_ang": {"N–H": [[1.01, 1.02]]}, "largest_move_in_the_slab_but_for_H_ang": {"N": 0.01}, "shortest_distance_to_its_periodic_images_ang": 2.99}, "parts_of_the_energy_eV": {"straining_the_slab": 0.02, "straining_the_adsorbate": 0.08, "between_its_periodic_images_without_the_slab": -0.04, "joining_the_two_in_those_shapes": -0.84}, "rVV10's_term_within_the_whole_eV": -0.64, "bader_charges_e": {"net_on_the_adsorbate's_atoms": -0.01}, "dipole_of_the_free_adsorbate_debye": 0.47, "work_function_clean_and_covered_eV": [2.97, 3.18], "d_band_centre_of_the_clean_site_from_the_fermi_level_eV": {"Ta": 2.13}, "structure": {"about": "In Å, from the slab's nearest atom, with z along the outward normal.", "cell_ang": [[10.15, 0.0, 0.0], [-5.075, 8.79, 0.0], [0.0, 0.0, 35.0]], "adsorbate": ["Si 3.45 -0.02 2.91", "C 3.41 0.03 4.78", "H 4.41 0.07 5.22", "H 2.88 0.94 5.08", "H 2.88 -0.81 5.21", "C 4.30 1.53 2.29", "H 5.32 1.60 2.66", "H 3.77 2.44 2.60", "H 4.34 1.54 1.20", "C 1.68 0.00 2.28", "H 1.12 -0.86 2.65", "H 1.66 -0.02 1.19", "H 1.15 0.91 2.60", "C 6.85 -2.86 2.35", "Si 5.08 -2.81 2.95", "C 5.09 -2.82 4.82", "C 4.23 -4.37 2.36", "N 4.27 -1.42 2.31", "H 6.90 -2.88 1.26", "H 7.37 -3.75 2.71", "H 7.41 -1.98 2.69", "H 5.62 -1.96 5.24", "H 4.09 -2.85 5.25", "H 5.61 -3.72 5.15", "H 4.74 -5.27 2.73", "H 4.21 -4.43 1.27", "H 3.19 -4.42 2.71", "H 4.27 -1.43 1.29"], "nearest_atoms_of_the_slab": ["H 0.00 0.00 0.00", "H 5.16 2.98 0.00", "H 7.71 -1.42 0.00", "H 2.55 -4.40 0.00", "H 2.53 -1.53 0.01", "H 5.23 0.03 0.01", "H 2.57 1.52 0.00", "H 5.16 -2.98 0.00", "H 7.70 -4.42 0.00", "H 5.15 -5.90 0.00", "N 0.05 0.00 -1.01", "N 5.13 2.93 -1.01", "N 7.67 -1.46 -1.01", "N 2.59 -1.48 -1.00", "N 5.14 0.00 -1.00", "N 2.58 -4.40 -1.01", "N 2.59 1.47 -1.01", "N 7.67 -4.40 -1.01", "N 5.13 -5.87 -1.01", "N 5.13 -2.94 -1.00", "Ta 1.75 -0.01 -2.23", "Ta 4.28 1.46 -2.23", "Ta 6.82 -2.93 -2.24", "Ta 4.28 -4.40 -2.24", "H 0.05 -2.93 0.00", "Ta 4.28 -1.47 -2.23", "H 2.60 -7.32 0.00"]}}, "as_the_other_functionals_relaxed_it": {"rev-vdW-DF2": {"lattice_longer_by_percent": 0.3, "distance_from_its_H_to_H_ang": 2.09}, "vdW-DF2": {"lattice_longer_by_percent": 2.7, "distance_from_its_H_to_H_ang": 2.19}}, "orbital_levels_from_the_vacuum_eV": {"about": "An empty level within 1.2 eV of the vacuum is left out.", "r²SCAN+rVV10": {"free_adsorbate": {"highest_filled": -5.75}}}, "runs_below": "They are those on the slab with its adsorbate, and any that ran out of memory. The references' had like inputs, and are left out with their warnings. The first steps were stopped after six on purpose, which the DFT code can call a failure.", "run_times": ["run in the DFT code that needed more memory, 3 runs: 43 to 1,503 s each on 8 vCPUs (AMD EPYC).", "relaxations with a learned potential, and not DFT (136 atoms): 49 s on one shared H100.", "search for poses with the learned potential PET-MAD-S 1.6.0 and D3 (136 atoms): 1,896 s on 16 vCPUs (AMD EPYC).", "r²SCAN+rVV10 first steps from several poses in the DFT code, 3 runs (136 atoms): 907 to 1,857 s each on 8 vCPUs (AMD EPYC, Intel Xeon).", "r²SCAN+rVV10 relaxation, 2 runs (136 atoms): 119 to 158 s each on 8 vCPUs (AMD EPYC).", "r²SCAN+rVV10 single point (136 atoms): 1,291 s on 16 vCPUs (Intel Xeon).", "r²SCAN+rVV10 single point, 3 runs (136 atoms): 1,136 to 1,423 s each on 8 vCPUs (AMD EPYC, Intel Xeon).", "rev-vdW-DF2 relaxation (136 atoms): 758 s on 8 vCPUs (Intel Xeon).", "rev-vdW-DF2 single point (136 atoms): 244 s on 8 vCPUs (AMD EPYC).", "vdW-DF2 relaxation (136 atoms): 1,159 s on 8 vCPUs (AMD EPYC).", "vdW-DF2 single point (136 atoms): 190 s on 16 vCPUs (AMD EPYC)."]}